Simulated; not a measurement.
{"formula": "Y3Zn2Al3", "space_group": "Cmcm", "property": "magnetic ground state among collinear orders", "method": {"name": "r²SCAN", "program": "dft", "known_error": "On metals with no moment on V to Ni or in an f shell in our tests, it told rightly whether a magnet has a net moment or is an antiferromagnet in 4 of 7, gave moments to 7 of 18 that have no magnetic order, and made weak magnets' moments several times too large. Its competing phases and elements may have used one too. Put on one zero, their energies agreed within 0.13 meV per atom in nine of ten, but about one magnetic run in fifty ended in another state."}, "notes": ["The moments are spins alone, and a site's is that within a sphere whose radius is about 0.4 of its atom's shortest bond.", "A label such as Y1 counts that element's sites, in the structure's order.", "The polarisation is averaged over about 0.1 eV."], "caution": "Some of these results are doubtful; see the notes after them.", "structure": {"cell": {"a": 4.406, "b": 10.666, "c": 14.67}, "sites": [["Y", "4c", 0, 0.133, 0.25], ["Y", "8f", 0, 0.4114, 0.112], ["Zn", "8f", 0, 0.2947, 0.5998], ["Al", "4c", 0, 0.8386, 0.25], ["Al", "8f", 0, 0.1159, 0.0378]], "relaxed_in": "r²SCAN", "starting_structure": "a calculated one from the Alexandria database"}, "values": {"magnetic_order": "ferromagnetic", "kind_of_order_is_decided_in_this_method": true, "net_moment_μB_per_formula_unit": 0.81, "magnetisation_T": 0.055, "site_moments_μB": {"Y1": 0.14, "Y2": 0.09}, "spin_polarisation_at_fermi_level_percent": 34, "list_of_orders": [{"order": "parallel spins", "energy_meV_per_magnetic_atom": 0}, {"order": "no moments", "energy_meV_per_magnetic_atom": 20}]}, "ground_state": {"method": "r²SCAN", "program": "dft", "energy_above_hull_meV_per_atom": 7}, "notes_on_the_results": {"notes": ["By their coarse meshes of k-points, the list's energies can be several meV off.", "DFT often gives a metal weak moments that the real one lacks, so this one's may not be real.", "This is the lowest state found from seven collinear starts. The list's distances and energies, per Y, are from rougher runs with fewer k-points, on the structure relaxed from parallel spins. With the two compared states relaxed and with the full k-points, the best other state lies 15.2 meV per Y higher."]}}